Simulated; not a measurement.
{"formula": "LaGaO3", "space_group": "P4/mbm", "property": "refractive index and optical absorption", "method": {"name": "r²SCAN by independent particles, moved to HSE06's gap, without excitons, local fields, phonons or spin–orbit coupling", "program": "dft", "known_error": "In our tests on 54 crystals with direct gaps over 1.2 eV, it missed the refractive index measured below the gap by 3% on average, while Abbe numbers were about a quarter too high, and absorption near the edge was often only half the measured."}, "notes": ["r²SCAN misplaces the f levels of La, so the transitions from or to them are unreliable.", "The remaining notes are on the crystal's structure and ground state.", "The gap in r²SCAN is typically 20 to 30% too narrow, by our tests."], "values": {"refractive_index_at_long_wavelengths": 2.08, "electronic_permittivity": 4.34, "refractive_index_at_589_nm": 2.12, "refractive_index_at_589_nm_by_polarisation": {"across c": 2.11, "along c": 2.15}, "birefringence_at_long_wavelengths": 0.036, "birefringence_at_589_nm": 0.038, "abbe_number": 39, "onset_of_direct_absorption_at_1_per_μm_eV": 5.43, "onset_above_band_gap_eV": 0.71, "onset_of_direct_absorption_at_10_per_μm_eV": 5.96, "direct_absorption_at_589_nm_per_μm": 0, "efficiency_of_an_ideal_solar_cell_0.5_μm_thick_by_direct_absorption_percent": 0.0}, "structure": {"cell": {"a": 5.464, "c": 3.935}, "sites": [["La", "2c", 0, 0.5, 0.5], ["Ga", "2a", 0, 0, 0], ["O", "2b", 0, 0, 0.5], ["O", "4g", 0.2061, 0.7061, 0]], "relaxed_in": "r²SCAN", "starting_structure": "a calculated one from the Alexandria database"}, "ground_state": {"method": "r²SCAN", "program": "dft", "energy_above_hull_meV_per_atom": 23, "magnetic_order": "none"}, "notes_on_the_results": {"notes": ["Every transition is moved up by 0.88 eV, which makes the least direct gap 5.00 eV, as in HSE06. The band gap in HSE06 is 4.72 eV, and without phonons nothing is absorbed between the two.", "The transition across r²SCAN's least direct gap, at Γ, is forbidden or nearly so: its Kane energy 2|p|²/m is under 0.01 eV. The first transition at that point whose mean Kane energy is 1 eV or more lies 0.41 eV higher.", "Direct absorption that is under 1 per μm, but can still matter in a thick piece, begins at the least direct gap of 5.00 eV.", "The polarisations' onsets lie close together: their spread, from where one reaches 1 per μm to where all do, is 0.01 eV.", "Up to 12 eV, the mean ε₂, smoothed by 0.1 eV, has peaks of 4.8 at 6.5 eV, 6.5 at 8.4 eV, 6.2 at 9.8 eV and 3.8 at 11.7 eV.", "The onsets share the error of HSE06's gap. In our tests on crystals other than halides to which it gave 4 to 6 eV, HSE06 missed 14 measured band gaps by 0.4 eV on average, nearly always too narrow, and 28 edges of absorption by as much, either way.", "The remaining notes are on the crystal's structure and ground state.", "The crystal's relaxation began in space group Pmc2_1 with 10 atoms in the primitive cell, and ended within 0.03 Å of the higher symmetry of space group P4/mbm.", "The crystal lies 23 meV per atom above another structure of this formula, a measured one (COD 1526869) in space group Pnma."]}, "run_times": {"this_property": ["HSE06 single point with band energies (10 atoms, 54 k-points, bands at 5 k-points): 12 s on 16 vCPUs (AMD EPYC).", "r²SCAN single point with independent-particle optics (10 atoms, 175 k-points, 94 bands, k·p interpolation between the k-points): 45 s on 4 vCPUs (AMD EPYC).", "r²SCAN single point with independent-particle optics (10 atoms, 175 k-points, 1 k-point for the optics, 41 empty bands): 19 s on 4 vCPUs (AMD EPYC).", "Together these used 7.5 vCPU-minutes."]}}